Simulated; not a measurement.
{"series": "A free film of polar orthorhombic (Pca2₁) ZrO2 with (101) faces, 8 layers of cations thick, at +1.5% biaxial strain", "what_changes": "what cancels the polarisation's bound charge", "about": "These values are gathered from the members' own records, and the series may have further members that aren't given here. A pair of members is compared in the methods that have both. The methods disagree on it if two put it in opposite orders, each by more than any stated margin, and it's otherwise too close to tell if one is within that margin. Signs are counted likewise. A percentage is null where the mean size is within the margin. Agreement between methods doesn't show that they're right.", "quantities": [{"quantity": "the film's gap, in eV", "methods_and_checks": [{"for": ["nothing"], "about": "Single points, in VASP unless another code is named, on r²SCAN+rVV10 structures that the learned potential PET-MAD searched, at 0 K with static nuclei. One-shot HSE06 is HSE06's energy and levels on r²SCAN+rVV10's orbitals, without self-consistency. The crystals' ionisation energies in HSE06, one-shot or self-consistent, against 9 from photoemission on oxides and GaN: 7% off on average (our mark is 10%), and 3 are too large in size; the changes between them are 71% off (mark 50%), and 24 of 27 go the right way. This missed our marks. A search with twice the effort, from another seed, found a lower form, by over 0.02 J/m², in 0 of 40 bare films that keep their phase. The largest gain was 0.00 J/m², or 0% of their mean surface energy. The records give the forms so found, but a film with no such start may have missed as much. One-shot gaps are wider than self-consistent ones by 10% in TiO2, 32% in CeO2, and within 5% of them in our other compounds that had both."}, {"for": ["1 × (OH⁻ added on the polarisation's positive face and H⁺ added on its negative one)"], "about": "Single points, in VASP unless another code is named, on r²SCAN+rVV10 structures that the learned potential PET-MAD searched, at 0 K with static nuclei. One-shot HSE06 is HSE06's energy and levels on r²SCAN+rVV10's orbitals, without self-consistency. The crystals' ionisation energies in HSE06, one-shot or self-consistent, against 9 from photoemission on oxides and GaN: 7% off on average (our mark is 10%), and 3 are too large in size; the changes between them are 71% off (mark 50%), and 24 of 27 go the right way. This missed our marks. A search with twice the effort, from another seed, found a lower form, by over 0.02 J/m², in 3 of 34 films with an ending or moved ions that keep their phase. The largest gain was 0.09 J/m², or 8% of their mean surface energy. The records give the forms so found, but a film with no such start may have missed as much. With hydrogen on the faces, the levels depend on which of several nearly tied arrangements is lowest. In 33 of our first 94 watered films with several forms, those within 0.1 eV of each other differed by over 0.5 eV in the vacuum's step, and by up to 1.9 eV, or 30% of an ionisation energy. One-shot gaps are wider than self-consistent ones by 10% in TiO2, 32% in CeO2, and within 5% of them in our other compounds that had both."}], "members": [{"member": "nothing", "note": "A film that we count as having left this phase is 0.24 J/m² lower in r²SCAN+rVV10. Its faces have over 11 μC/cm² of uncancelled charge. Any faces with which it leaves its phase are passed over, so its faces needn't be those that it has at other thicknesses.", "r²SCAN+rVV10": 2.9, "one-shot HSE06": 4.09, "HSE06": 3.88}, {"member": "1 × (OH⁻ added on the polarisation's positive face and H⁺ added on its negative one)", "note": "The bare film that its change counts from is only metastable, 0.24 J/m² over one that has left the phase, in r²SCAN+rVV10.", "r²SCAN+rVV10": 3.49, "one-shot HSE06": 4.68, "HSE06": 4.43}], "agreement": {"margin": 0.05, "all methods": {"on_each_member's_sign": {"agree": 2, "disagree": 0}, "on_each_pair's_order": {"agree": 1, "disagree": 0}}, "one-shot HSE06 against r²SCAN+rVV10": {"on_each_member's_sign": {"agree": 2, "disagree": 0}, "on_each_pair's_order": {"agree": 1, "disagree": 0}, "mean_difference": 1.19, "mean_absolute_difference_as_percent_of_the_mean_size": 37.2, "mean_absolute_difference_in_changes_between_members_as_percent_of_their_mean_size": 0.0}, "HSE06 against r²SCAN+rVV10": {"on_each_member's_sign": {"agree": 2, "disagree": 0}, "on_each_pair's_order": {"agree": 1, "disagree": 0}, "mean_difference": 0.96, "mean_absolute_difference_as_percent_of_the_mean_size": 30.0, "mean_absolute_difference_in_changes_between_members_as_percent_of_their_mean_size": 6.8}}}, {"quantity": "the vacuum's level beside the polarisation's negative face, over that beside its positive one, in eV", "methods_and_checks": [{"for": ["nothing"], "about": "Single points, in VASP unless another code is named, on r²SCAN+rVV10 structures that the learned potential PET-MAD searched, at 0 K with static nuclei. One-shot HSE06 is HSE06's energy and levels on r²SCAN+rVV10's orbitals, without self-consistency. It hasn't been checked against measurements. A search with twice the effort, from another seed, found a lower form, by over 0.02 J/m², in 0 of 40 bare films that keep their phase. The largest gain was 0.00 J/m², or 0% of their mean surface energy. The records give the forms so found, but a film with no such start may have missed as much."}, {"for": ["1 × (OH⁻ added on the polarisation's positive face and H⁺ added on its negative one)"], "about": "Single points, in VASP unless another code is named, on r²SCAN+rVV10 structures that the learned potential PET-MAD searched, at 0 K with static nuclei. One-shot HSE06 is HSE06's energy and levels on r²SCAN+rVV10's orbitals, without self-consistency. It hasn't been checked against measurements. A search with twice the effort, from another seed, found a lower form, by over 0.02 J/m², in 3 of 34 films with an ending or moved ions that keep their phase. The largest gain was 0.09 J/m², or 8% of their mean surface energy. The records give the forms so found, but a film with no such start may have missed as much. With hydrogen on the faces, the levels depend on which of several nearly tied arrangements is lowest. In 33 of our first 94 watered films with several forms, those within 0.1 eV of each other differed by over 0.5 eV in the vacuum's step, and by up to 1.9 eV, or 30% of an ionisation energy."}], "members": [{"member": "nothing", "note": "A film that we count as having left this phase is 0.24 J/m² lower in r²SCAN+rVV10. Its faces have over 11 μC/cm² of uncancelled charge. Any faces with which it leaves its phase are passed over, so its faces needn't be those that it has at other thicknesses.", "r²SCAN+rVV10": 1.18, "r²SCAN": 1.18, "PBEsol": 1.06, "LDA": 1.07}, {"member": "1 × (OH⁻ added on the polarisation's positive face and H⁺ added on its negative one)", "note": "The bare film that its change counts from is only metastable, 0.24 J/m² over one that has left the phase, in r²SCAN+rVV10.", "r²SCAN+rVV10": -1.44, "r²SCAN": -1.47, "PBEsol": -1.27, "LDA": -1.24}], "agreement": {"margin": 0.05, "all methods": {"on_each_member's_sign": {"agree": 2, "disagree": 0}, "on_each_pair's_order": {"agree": 1, "disagree": 0}}, "r²SCAN against r²SCAN+rVV10": {"on_each_member's_sign": {"agree": 2, "disagree": 0}, "on_each_pair's_order": {"agree": 1, "disagree": 0}, "mean_difference": -0.015, "mean_absolute_difference_as_percent_of_the_mean_size": 1.1, "mean_absolute_difference_in_changes_between_members_as_percent_of_their_mean_size": 1.1}, "PBEsol against r²SCAN+rVV10": {"on_each_member's_sign": {"agree": 2, "disagree": 0}, "on_each_pair's_order": {"agree": 1, "disagree": 0}, "mean_difference": 0.025, "mean_absolute_difference_as_percent_of_the_mean_size": 11.1, "mean_absolute_difference_in_changes_between_members_as_percent_of_their_mean_size": 11.1}, "LDA against r²SCAN+rVV10": {"on_each_member's_sign": {"agree": 2, "disagree": 0}, "on_each_pair's_order": {"agree": 1, "disagree": 0}, "mean_difference": 0.045, "mean_absolute_difference_as_percent_of_the_mean_size": 11.8, "mean_absolute_difference_in_changes_between_members_as_percent_of_their_mean_size": 11.8}}}, {"quantity": "the polar shift in the film's middle, as a percentage of the crystal's", "methods_and_checks": [{"for": ["nothing"], "about": "Single points, in VASP unless another code is named, on r²SCAN+rVV10 structures that the learned potential PET-MAD searched, at 0 K with static nuclei. One-shot HSE06 is HSE06's energy and levels on r²SCAN+rVV10's orbitals, without self-consistency. It hasn't been checked against measurements. A search with twice the effort, from another seed, found a lower form, by over 0.02 J/m², in 0 of 40 bare films that keep their phase. The largest gain was 0.00 J/m², or 0% of their mean surface energy. The records give the forms so found, but a film with no such start may have missed as much."}, {"for": ["1 × (OH⁻ added on the polarisation's positive face and H⁺ added on its negative one)"], "about": "Single points, in VASP unless another code is named, on r²SCAN+rVV10 structures that the learned potential PET-MAD searched, at 0 K with static nuclei. One-shot HSE06 is HSE06's energy and levels on r²SCAN+rVV10's orbitals, without self-consistency. It hasn't been checked against measurements. A search with twice the effort, from another seed, found a lower form, by over 0.02 J/m², in 3 of 34 films with an ending or moved ions that keep their phase. The largest gain was 0.09 J/m², or 8% of their mean surface energy. The records give the forms so found, but a film with no such start may have missed as much. With hydrogen on the faces, the levels depend on which of several nearly tied arrangements is lowest. In 33 of our first 94 watered films with several forms, those within 0.1 eV of each other differed by over 0.5 eV in the vacuum's step, and by up to 1.9 eV, or 30% of an ionisation energy."}], "members": [{"member": "nothing", "note": "A film that we count as having left this phase is 0.24 J/m² lower in r²SCAN+rVV10. Its faces have over 11 μC/cm² of uncancelled charge. Any faces with which it leaves its phase are passed over, so its faces needn't be those that it has at other thicknesses.", "r²SCAN+rVV10": 51.0}, {"member": "1 × (OH⁻ added on the polarisation's positive face and H⁺ added on its negative one)", "note": "The bare film that its change counts from is only metastable, 0.24 J/m² over one that has left the phase, in r²SCAN+rVV10.", "r²SCAN+rVV10": 104.0}]}]}